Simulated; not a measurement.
{"material": "amorphous In₂O₃", "defect": "Sb in place of In", "method": "These results are calculated by density functional theory, in the hybrid HSE06 unless a key names another functional. The film is modelled by 6 periodic cells, with no surface, which were chosen from 8 for a low energy and a wide gap. First the learned potential PET-MAD-S 1.6 quenched them from the melt at about 60 K/ps, with springs to keep hot anions from pairing. r²SCAN then aged each by keeping whichever of over 100 local disturbances lowered it, and r²SCAN+rVV10 relaxed it to zero stress. Plain r²SCAN then relaxed its atoms once more. Each site is a random In atom of a cell. The film only relaxes about the defect, and isn't melted or annealed with it, so an impurity that was there during growth may be bonded otherwise. Our plane-wave PAW DFT code relaxed each charge at fixed volume and spin, first in r²SCAN (500 eV) from distorted starts and from the neighbouring charges' structures, and then in HSE06 (450 eV) from the best of those, at the k-point (¼, ¼, ¼), with Γ too for the band edges. Spin–orbit coupling and zero-point motion are left out. Charged cells have Kumagai and Oba's correction, and vertical levels that of Gake et al., both in our own code, with the film's dielectric constants from perturbation theory in r²SCAN, at Γ in one to three of its cells.", "known_error": "In our tests, mostly on vacancies, H and main-group guests in oxides and nitrides, a site's thermodynamic level in HSE06 moved by 0.05 eV in VASP at the same structures (root mean square), by 0.2 in a cell four times as large, and by 0.2 with 60% more starts, which moved a mean of six sites by 0.1. Most hardly moved, and a few by 1 eV or more. Those starts moved HSE06's vertical levels by 0.4 eV, and formation energies in both HSE06 and r²SCAN by 0.2, apart from two sites in Si₃N₄. Where we compared them, HSE06's gaps of such cells lay from about 1.5 eV under measured ones (SiO₂ and AlN) to about 1 over (Nb₂O₅), so whether a level near an edge is in a real film's gap isn't settled.", "check_against_measurements": "In HSE06, eleven vertical levels in amorphous oxides were 0.9 eV from measured absorption, photoemission and detrapping energies (root mean square), which misses our bar of 0.6, though an absorption also has the attraction that these leave out. The error in a change was 1.2 eV, against 2.1 for predicting none. HSE06's thermodynamic levels in two silicate glasses failed against redox potentials in melts: under 80% of pairs were in order, and changes were worse than predicting none. A melt compensates each charge and these cells don't, and the errors follow the defect's charge, by about 1 eV for each unit.", "definitions": "A level is the Fermi level at which two relaxed charges are equal in energy, whatever barrier lies between them. A vertical level keeps the atoms of its first charge, and has no attraction between electron and hole. Each method's edges are its own highest filled and lowest empty levels of the same cell with nothing added. They can be tail states, and they and the film's own traps can lie on the miscoordinated atoms that a fast quench leaves. U is the level at which a charge gains an electron less that at which it loses one. It is given only at sites where every carrier is on or beside the defect, and the spin on the Sb changes in both steps with no bond between anions made or broken, so its mean needn't be the difference of the mean levels. A carrier counts as spread if under about half of it lies in a sphere of 15 atoms' volume. So small a cell can't hold a shallow, hydrogen-like state. A state with no unpaired electron is spin-restricted. Each method has its own state of each charge, which is the lowest that it found, except that one with a spread carrier has to be 0.7 eV lower to count, and one with a carrier trapped elsewhere 0.5 eV. Charges that weren't tried can be lower, as the film itself can trap further carriers. A bond is any contact within 0.45 Å of the covalent radii's sum that no third atom bridges at over 80°. Formation energies have the Fermi level at the method's own valence edge, and exchange atoms with rhombohedral Sb and tetragonal In. They leave out what the glass itself gained, where undoing the defect shows a gain. If the Sb held all the change, its formal valence would be the charge plus 3. An atom's spin or share is that in its Voronoi cell.", "charges_tried": ["+2", "+1", "0", "−1"], "site": "3 of 6", "place_angstrom": [6.25, 3.25, 8.93], "bonds_of_the_In_that_was_there_in_r2scan": "O at 2.06, O at 2.13, O at 2.15, O at 2.15, O at 2.24, O at 2.33 Å", "the_host_cells_atoms_by_number_of_bonds_in_r2scan": {"In": {"5": 12, "6": 27, "7": 3}, "O": {"3": 9, "4": 54}}, "structure_before_relaxing_made_from_the_r2scan_host": {"lattice_angstrom": [[11.157, -0.24, 0.018], [-0.244, 11.034, -0.193], [0.017, -0.194, 11.084]], "positions_angstrom": {"In1": [0.47, 8.95, 3.51], "In2": [3.55, 8.64, 10.26], "In3": [1.09, 5.48, 7.4], "In4": [9.21, 4.5, 9.95], "In5": [7.95, 6.46, 6.85], "In6": [1.01, 10.67, 9.83], "In7": [0.74, 6.39, 1.38], "In8": [0.86, 4.03, 4.41], "In9": [8.56, 1.21, 9.35], "In10": [11.67, 1.39, 7.48], "In11": [6.11, 6.5, 10.21], "In12": [3.61, 3.58, 2.26], "In13": [5.99, 6.28, 3.59], "In14": [4.14, 3.35, 5.49], "In15": [9.55, 10.64, 0.84], "In16": [5.46, 0.88, 3.47], "In17": [9.49, 3.65, 6.98], "In18": [9.84, 6.18, 4.03], "In19": [6.58, 3.97, 1.04], "In20": [2.51, 0.36, 5.22], "In21": [7.52, 0.49, 6.23], "In22": [6.46, 9.7, 0.56], "In23": [8.75, 7.3, 1.02], "In24": [5.17, 8.95, 5.55], "In25": [7.95, 8.87, 3.91], "In26": [1.12, 2.9, 10.88], "In27": [4.37, 0.89, 0.36], "In28": [7.74, 9.24, 8.67], "In29": [1.61, 0.7, 2.09], "In30": [5.0, 0.0, 8.32], "In31": [10.63, 7.41, 9.22], "In32": [3.22, 5.49, 10.63], "In33": [4.6, 6.03, 7.37], "In34": [2.7, 6.57, 4.72], "In35": [7.37, 3.56, 4.64], "In36": [2.17, 9.01, 7.15], "In37": [3.51, 8.71, 2.14], "In38": [9.76, 3.06, 2.04], "In39": [10.11, 0.87, 4.12], "In40": [3.2, 2.87, 8.47], "In41": [10.21, 9.56, 6.38], "O42": [4.48, 7.74, 3.77], "O43": [10.48, 7.41, 2.28], "O44": [2.34, 7.29, 11.41], "O45": [11.59, 2.15, 3.17], "O46": [0.45, 10.48, 7.79], "O47": [2.77, 2.06, 6.6], "O48": [2.87, 4.49, 3.97], "O49": [7.67, 5.64, 0.16], "O50": [9.03, -0.25, 7.83], "O51": [0.63, 6.06, 5.23], "O52": [3.76, 10.48, 6.22], "O53": [8.0, 10.67, 10.46], "O54": [8.98, 1.17, 2.35], "O55": [1.64, 1.67, 9.26], "O56": [5.71, 4.85, 5.12], "O57": [0.26, 1.12, 0.41], "O58": [8.79, 10.46, 4.99], "O59": [6.82, 1.4, 8.03], "O60": [1.27, 7.44, 8.21], "O61": [9.19, 7.98, 7.71], "O62": [7.86, 4.43, 8.14], "O63": [9.8, 8.12, 4.79], "O64": [3.57, 1.82, 3.9], "O65": [5.04, 8.04, 0.63], "O66": [2.92, 9.96, 8.8], "O67": [5.2, 10.19, 10.09], "O68": [8.83, 2.22, 5.49], "O69": [5.4, 2.26, 1.7], "O70": [1.91, 7.46, 2.98], "O71": [3.68, 7.68, 6.34], "O72": [5.12, 5.07, 2.12], "O73": [2.73, 2.16, 1.0], "O74": [2.94, 5.16, 6.44], "O75": [2.05, 4.72, 1.01], "O76": [7.92, 3.87, 2.69], "O77": [4.59, 1.72, 9.54], "O78": [6.85, 7.59, 5.31], "O79": [4.83, 3.87, 7.57], "O80": [2.47, 10.46, 0.33], "O81": [7.9, 6.83, 2.96], "O82": [4.1, 6.83, 9.28], "O83": [-0.35, 10.62, 2.59], "O84": [10.3, 5.34, 8.24], "O85": [6.23, 9.78, 7.26], "O86": [6.24, 10.34, 4.36], "O87": [10.07, 2.36, 8.57], "O88": [10.81, 4.73, 2.88], "O89": [7.68, 2.82, 10.48], "O90": [2.0, 4.4, 9.26], "O91": [10.4, 3.61, 0.18], "O92": [8.73, 5.08, 5.48], "O93": [10.6, 9.11, 10.46], "O94": [0.36, 3.59, 6.43], "O95": [6.38, 6.82, 8.09], "O96": [7.57, 8.02, 10.38], "O97": [6.04, 2.02, 5.14], "O98": [8.12, 9.28, 1.8], "O99": [5.14, -0.52, 1.96], "O100": [1.11, 9.32, 5.44], "O101": [5.18, 4.52, 10.42], "O102": [0.42, 0.77, 5.58], "O103": [10.32, 6.18, 10.9], "O104": [2.32, 10.29, 3.16], "Sb105": [6.25, 3.25, 8.93]}}, "gap_in_hse06_ev": 2.2, "gap_in_r2scan_ev": 1.2, "levels": [{"charges": "+2/+1", "above_valence_edge_in_hse06_ev": null, "below_conduction_edge_in_hse06_ev": null, "notes_on_hse06": ["Here there is no value, as a carrier is spread over the cell at charge +1."]}, {"charges": "+1/0", "above_valence_edge_in_hse06_ev": null, "below_conduction_edge_in_hse06_ev": null, "notes_on_hse06": ["Here there is no value, as a carrier is spread over the cell at charge +1."]}, {"charges": "0/−1", "above_valence_edge_in_hse06_ev": null, "below_conduction_edge_in_hse06_ev": null, "notes_on_hse06": ["Here there is no value, as a carrier is spread over the cell at charge −1."]}, {"charges": "+2/0", "above_valence_edge_in_hse06_ev": 2.84, "below_conduction_edge_in_hse06_ev": -0.64, "above_valence_edge_in_r2scan_ev": 2.05, "notes_on_hse06": ["Here it lies above the conduction edge, so charge 0 is at best metastable."]}], "vertical_levels": [{"from_charge": "0", "to_charge": "+1", "above_valence_edge_in_hse06_ev": 1.22, "below_conduction_edge_in_hse06_ev": 0.98}], "states_in_hse06": [{"charge": "+2", "unpaired_electrons": 0, "lowest_of_the_charges_tried_at_fermi_levels": "throughout the gap", "formation_energy_in_r2scan_ev": -2.97, "correction_included_in_hse06_ev": 0.44, "bonds_of_the_added_Sb": "O at 1.94, O at 1.97, O at 1.97, O at 1.98, O at 2.02, O at 2.09 Å", "unpaired_electrons_tried_in_either_method": [0], "starts": {"HSE06": 2, "r²SCAN": 7}, "largest_force_ev_per_angstrom": 0.037, "relaxed_positions_of_atoms_that_moved_over_0.15_angstrom": {"In1": [0.58, 9.03, 3.43], "In5": [8.07, 6.77, 6.58], "In11": [6.23, 6.34, 10.03], "In20": [2.6, 0.55, 5.18], "In32": [3.12, 5.55, 10.52], "In37": [3.6, 8.93, 2.23], "In40": [3.17, 2.98, 8.36], "O43": [10.45, 7.44, 2.44], "O44": [2.03, 7.24, 11.04], "O47": [2.89, 2.14, 6.53], "O61": [9.2, 8.04, 7.91], "O62": [7.81, 4.04, 8.45], "O63": [9.36, 7.81, 5.18], "O65": [4.84, 8.14, 0.71], "O70": [1.98, 7.56, 2.82], "O74": [3.03, 5.02, 6.58], "O78": [6.66, 7.64, 5.24], "O79": [5.03, 3.79, 7.65], "O82": [4.26, 6.78, 9.3], "O89": [7.31, 2.48, 10.54], "O95": [6.55, 6.58, 7.95], "O96": [7.43, 7.98, 10.42], "O100": [0.82, 9.04, 5.44], "O101": [5.31, 4.36, 10.28], "Sb105": [6.2, 3.06, 9.02]}}, {"charge": "+1", "unpaired_electrons": 1, "carriers": "some spread over the cell", "bonds_of_the_added_Sb": "O at 1.95, O at 1.97, O at 1.97, O at 1.98, O at 2.03, O at 2.09 Å", "atoms_with_most_spin": [{"atom": "In32", "spin": 0.02, "from_the_added_atom_angstrom": 4.2, "bonds": "O at 2.08, O at 2.09, O at 2.10, O at 2.10, O at 2.47 Å"}], "other_minima": [{"uncorrected_energy_over_this_in_hse06_ev": 0.78, "unpaired_electrons": 1, "carriers": "on or beside the defect"}], "unpaired_electrons_tried_in_either_method": [1], "starts": {"HSE06": 4, "r²SCAN": 8}, "largest_force_ev_per_angstrom": 0.019, "relaxed_positions_of_atoms_that_moved_over_0.15_angstrom": {"In1": [0.58, 9.02, 3.43], "In5": [8.07, 6.78, 6.59], "In11": [6.21, 6.36, 10.04], "In20": [2.6, 0.56, 5.17], "In37": [3.6, 8.92, 2.22], "O43": [10.45, 7.44, 2.44], "O44": [2.04, 7.22, 11.04], "O47": [2.88, 2.15, 6.53], "O61": [9.2, 8.04, 7.91], "O62": [7.8, 4.05, 8.43], "O63": [9.35, 7.81, 5.18], "O65": [4.85, 8.13, 0.7], "O70": [1.98, 7.54, 2.83], "O74": [3.02, 5.07, 6.53], "O78": [6.65, 7.64, 5.24], "O79": [5.01, 3.8, 7.65], "O82": [4.25, 6.79, 9.29], "O89": [7.32, 2.5, 10.53], "O91": [10.3, 3.49, 0.13], "O95": [6.55, 6.59, 7.96], "O100": [0.81, 9.04, 5.44], "O101": [5.3, 4.37, 10.28], "Sb105": [6.2, 3.07, 9.01]}}, {"charge": "0", "unpaired_electrons": 0, "carriers": "on or beside the defect", "formation_energy_in_r2scan_ev": 1.12, "bonds_of_the_added_Sb": "O at 1.93, O at 2.02, O at 2.11, O at 2.15, O at 2.32 Å", "other_minima": [{"uncorrected_energy_over_this_in_hse06_ev": -0.14, "unpaired_electrons": 0, "carriers": "some spread over the cell"}, {"uncorrected_energy_over_this_in_hse06_ev": 0.92, "unpaired_electrons": 2, "carriers": "some away from the defect"}], "unpaired_electrons_tried_in_either_method": [0, 2], "starts": {"HSE06": 3, "r²SCAN": 18}, "largest_force_ev_per_angstrom": 0.018, "relaxed_positions_of_atoms_that_moved_over_0.15_angstrom": {"In1": [0.58, 8.88, 3.28], "In3": [1.08, 5.46, 7.6], "In4": [9.41, 4.56, 10.17], "In5": [8.03, 6.89, 6.58], "In7": [0.78, 6.32, 1.15], "In8": [1.12, 3.75, 4.8], "In9": [8.6, 1.61, 9.69], "In10": [11.18, 1.1, 7.76], "In11": [6.28, 6.44, 9.95], "In14": [4.41, 3.29, 5.38], "In16": [5.68, 1.0, 3.31], "In17": [9.52, 3.68, 7.17], "In18": [10.16, 5.96, 4.3], "In20": [2.46, 0.59, 5.05], "In28": [7.78, 9.62, 8.72], "In30": [4.83, -0.13, 8.23], "In31": [10.6, 7.65, 9.22], "In33": [4.71, 5.9, 7.24], "In35": [7.56, 3.66, 4.75], "In36": [2.07, 8.93, 7.02], "In37": [3.62, 8.88, 2.17], "In38": [9.57, 3.22, 2.01], "In39": [10.26, 0.87, 4.28], "In40": [2.95, 2.94, 8.16], "In41": [10.27, 9.35, 6.23], "O43": [10.49, 7.03, 2.48], "O44": [2.15, 7.14, 10.97], "O45": [12.23, 1.66, 3.75], "O46": [0.3, 10.14, 7.89], "O47": [2.91, 2.18, 6.28], "O48": [2.96, 4.51, 4.11], "O50": [9.03, 0.31, 7.98], "O51": [0.81, 5.91, 5.37], "O52": [3.53, 10.38, 6.12], "O53": [7.96, 10.86, 10.5], "O54": [9.2, 1.27, 2.54], "O55": [1.61, 1.52, 9.11], "O59": [6.3, 1.31, 7.73], "O61": [9.11, 8.26, 7.78], "O62": [8.0, 3.48, 8.56], "O63": [9.38, 7.75, 5.06], "O64": [3.84, 1.9, 3.76], "O65": [4.87, 8.11, 0.64], "O66": [2.87, 9.8, 8.73], "O68": [8.93, 2.2, 5.64], "O69": [5.51, 2.27, 1.52], "O70": [2.0, 7.46, 2.72], "O71": [3.62, 7.53, 6.28], "O74": [2.93, 4.87, 6.85], "O75": [2.28, 4.77, 1.09], "O76": [7.85, 4.13, 2.8], "O77": [4.27, 1.68, 9.39], "O78": [6.64, 7.66, 5.24], "O79": [4.99, 3.71, 7.7], "O81": [7.59, 7.08, 2.82], "O82": [4.31, 6.8, 9.19], "O87": [10.41, 2.52, 9.23], "O88": [10.64, 4.06, 3.6], "O89": [8.39, 2.93, 11.31], "O90": [1.98, 4.32, 9.39], "O91": [10.84, 4.21, 0.62], "O92": [8.76, 5.09, 5.73], "O93": [10.6, 9.27, 10.55], "O94": [0.37, 3.42, 6.75], "O95": [6.65, 6.23, 7.91], "O96": [7.44, 8.15, 10.25], "O97": [6.25, 2.11, 4.99], "O100": [0.89, 8.84, 5.31], "O102": [0.39, 0.51, 5.86], "O103": [10.25, 6.48, 10.89], "Sb105": [6.02, 2.81, 9.06]}}, {"charge": "−1", "unpaired_electrons": 1, "carriers": "some spread over the cell", "bonds_of_the_added_Sb": "O at 1.93, O at 2.02, O at 2.11, O at 2.16, O at 2.35 Å", "atoms_with_most_spin": [{"atom": "Sb105", "spin": 0.02}], "unpaired_electrons_tried_in_either_method": [1], "starts": {"HSE06": 2, "r²SCAN": 19}, "largest_force_ev_per_angstrom": 0.015, "relaxed_positions_of_atoms_that_moved_over_0.15_angstrom": {"In1": [0.57, 8.88, 3.28], "In3": [1.08, 5.46, 7.6], "In4": [9.42, 4.56, 10.18], "In5": [8.03, 6.89, 6.59], "In7": [0.78, 6.32, 1.16], "In8": [1.11, 3.75, 4.8], "In9": [8.61, 1.61, 9.7], "In10": [11.18, 1.1, 7.76], "In11": [6.27, 6.45, 9.97], "In14": [4.4, 3.29, 5.38], "In16": [5.69, 0.99, 3.31], "In17": [9.52, 3.68, 7.16], "In18": [10.15, 5.96, 4.3], "In20": [2.46, 0.58, 5.05], "In28": [7.78, 9.62, 8.73], "In30": [4.84, -0.13, 8.23], "In31": [10.61, 7.65, 9.22], "In33": [4.72, 5.9, 7.24], "In35": [7.56, 3.66, 4.75], "In36": [2.07, 8.92, 7.03], "In37": [3.62, 8.87, 2.16], "In38": [9.57, 3.21, 2.02], "In39": [10.26, 0.87, 4.28], "In40": [2.96, 2.94, 8.17], "In41": [10.27, 9.35, 6.23], "O43": [10.49, 7.03, 2.48], "O44": [2.16, 7.14, 10.99], "O45": [12.23, 1.67, 3.75], "O46": [0.3, 10.13, 7.89], "O47": [2.92, 2.17, 6.29], "O48": [2.96, 4.51, 4.11], "O50": [9.04, 0.32, 7.99], "O51": [0.81, 5.9, 5.38], "O52": [3.53, 10.38, 6.13], "O53": [7.96, 10.86, 10.51], "O54": [9.19, 1.27, 2.55], "O55": [1.61, 1.52, 9.11], "O59": [6.3, 1.31, 7.74], "O61": [9.12, 8.27, 7.79], "O62": [8.02, 3.47, 8.56], "O63": [9.38, 7.75, 5.06], "O64": [3.84, 1.89, 3.76], "O65": [4.89, 8.09, 0.63], "O66": [2.87, 9.81, 8.73], "O68": [8.93, 2.2, 5.64], "O69": [5.51, 2.26, 1.52], "O70": [1.99, 7.45, 2.73], "O71": [3.63, 7.52, 6.28], "O74": [2.94, 4.86, 6.86], "O75": [2.28, 4.77, 1.1], "O76": [7.84, 4.12, 2.81], "O77": [4.27, 1.68, 9.39], "O78": [6.63, 7.66, 5.25], "O79": [5.0, 3.71, 7.72], "O81": [7.59, 7.07, 2.82], "O82": [4.3, 6.8, 9.18], "O87": [10.42, 2.53, 9.25], "O88": [10.64, 4.06, 3.61], "O89": [8.39, 2.93, 11.32], "O90": [1.97, 4.32, 9.4], "O91": [10.84, 4.21, 0.63], "O92": [8.75, 5.09, 5.74], "O93": [10.59, 9.27, 10.56], "O94": [0.36, 3.41, 6.76], "O95": [6.65, 6.22, 7.93], "O96": [7.45, 8.16, 10.25], "O97": [6.25, 2.1, 5.0], "O100": [0.89, 8.82, 5.31], "O102": [0.4, 0.51, 5.86], "O103": [10.26, 6.48, 10.89], "Sb105": [6.03, 2.81, 9.07]}}]}